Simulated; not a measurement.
{"formula": "BiAsN", "space_group": "C2/m", "property": "electric field gradients and quadrupole couplings", "method": {"name": "r²SCAN+rVV10", "program": "dft", "known_error": "In our tests on 74 crystals, 83 quadrupole couplings of various elements lay typically 10% from the measured ones, and within 25% four times in five, though small ones can be far off."}, "notes": ["The gradients are for atoms at rest. Vzz is the tensor's principal value of largest size. A coupling is the size of eQVzz/h, for the isotope's tabulated quadrupole moment Q (Stone, IAEA, INDC(NDS)-0833, 2021, and for Bi arXiv:2503.19488). The gradients are calculated with harder PAW data than usual, which can change the gradients at elements other than Bi by about a tenth.", "Spin–orbit coupling is left out, which can move the gradients at and beside Bi. In our tests it moved some heavy elements' by next to nothing, and Bi's in Bi₂Se₃ by over half.", "The remaining notes are on the crystal's structure and ground state.", "The ground state's two gaps alone don't show whether spin–orbit coupling has inverted the bands.", "Without spin–orbit coupling, the gap in r²SCAN+rVV10 of a compound of Pb, Bi or Po can be far wider than the real one, as it is in PbTe and Bi₂Te₃."], "caution": "The crystal's structure or ground state is in some doubt; see the notes after the results.", "structure": {"cell": {"a": 5.995, "b": 6.018, "c": 9.43, "beta": 96.55}, "sites": [["Bi", "4i", 0.2275, 0, 0.3691], ["As", "4i", 0.2785, 0, 0.6608], ["N", "4i", 0.0903, 0, 0.0177]], "relaxed_in": "r²SCAN+rVV10", "starting_structure": "a calculated one from the Alexandria database"}, "values": {"sites": {"Bi": {"Vzz_1e21_V_per_m2": -24.3, "asymmetry": 0.12, "Vzz_axis": "towards a neighbouring As", "isotope": "209Bi", "quadrupole_coupling_size_MHz": 248, "highest_NQR_line_MHz": 41.2}, "As": {"Vzz_1e21_V_per_m2": -1.14, "asymmetry": 0.74, "isotope": "75As", "quadrupole_coupling_size_MHz": 8.57, "highest_NQR_line_MHz": 4.66}, "N": {"Vzz_1e21_V_per_m2": -11.3, "asymmetry": 0.02, "isotope": "14N", "quadrupole_coupling_size_MHz": 5.58, "highest_NQR_line_MHz": 4.22}}}, "ground_state": {"method": "r²SCAN+rVV10", "program": "dft", "energy_above_hull_meV_per_atom": 137, "magnetic_order": "none"}, "notes_on_the_results": {"notes": ["By Löwdin's projections, Bi's p orbital along the axis of Vzz holds 0.88 electrons, and the two across it 0.87 each on average. These counts move charge from anions to cations, so they compare only between sites with like neighbours, and to about 0.03 electron. In our tests an imbalance of under 0.2 electron followed the gradient poorly.", "The remaining notes are on the crystal's structure and ground state.", "Started from a learned potential's guess instead, DFT relaxes the crystal into another form, with space group C2/m and 27.15 Å³ per atom, which is 12 meV per atom lower, and which the energy above the hull doesn't count."]}, "run_times": {"this_property": ["r²SCAN+rVV10 single point with electric field gradients (6 atoms, 240 k-points, 800 eV cutoff): 31 s on 4 vCPUs (AMD EPYC).", "r²SCAN+rVV10 single point (6 atoms, 240 k-points): 18 s on 4 vCPUs (AMD EPYC).", "Together these used 3.3 vCPU-minutes."]}}